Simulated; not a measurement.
{"title": "HF breaking the Si–O back bond of (*NH)₂(*O)Si(OH), with H₂O as the proton's relay, on amorphous Si₂N₂O with 1.7 NH₂, 3.4 OH and 3.4 NH per nm², at site 1", "sort": "cleavage of a back bond", "process": "chemical etching, by neutral molecules or atoms in a vacuum, with no ions, light or solvent", "equation": "(*NH)₂(*O)Si(OH) + HF(g) + H₂O(g) → (*NH)₂SiF(OH) + *OH + H₂O(g)", "notation": "A star marks an atom that is bound to the rest of the solid, a dot a dangling bond, and (g) one molecule or atom in the gas.", "surface": "amorphous Si₂N₂O with 1.7 NH₂, 3.4 OH and 3.4 NH per nm². The values are those of this slab's site 1 alone, and a glass's other sites can differ widely, even with the same formula.", "molecules": ["HF, hydrogen fluoride", "H₂O, water"], "series": [{"series": "A molecule breaks one of a surface atom's bonds (the proton's relay: H₂O; the surface: amorphous Si₂N₂O with 1.7 NH₂, 3.4 OH and 3.4 NH per nm²; the site: 1; the bond: to *O (a back bond); the atom's end groups: (OH); the atom's bonds to the solid: 3)", "what_changes": "the etchant", "here": "HF"}, {"series": "A molecule breaks one of a surface atom's bonds (the etchant: HF; the surface: amorphous Si₂N₂O with 1.7 NH₂, 3.4 OH and 3.4 NH per nm²; the site: 1; the bond: to *O (a back bond); the atom's end groups: (OH); the atom's bonds to the solid: 3)", "what_changes": "the proton's relay", "here": "H₂O"}, {"series": "A molecule breaks one of a surface atom's bonds (the etchant: HF; the proton's relay: H₂O; the surface: amorphous Si₂N₂O with 1.7 NH₂, 3.4 OH and 3.4 NH per nm²; the site: 1; the atom's end groups: (OH); the atom's bonds to the solid: 3; the kind of bond: one to the solid)", "what_changes": "the bond", "here": "to *O (a back bond)"}, {"series": "A molecule breaks one of a surface atom's bonds (the etchant: HF; the proton's relay: H₂O; the surface: amorphous Si₂N₂O with 1.7 NH₂, 3.4 OH and 3.4 NH per nm²; the site: 1; the bond: to *O (a back bond); the atom's bonds to the solid: 3)", "what_changes": "the atom's end groups", "here": "(OH)"}, {"series": "A molecule breaks one of a surface atom's bonds (the etchant: HF; the proton's relay: H₂O; the atom's end groups: (OH); the atom's bonds to the solid: 3; the kind of bond: one to the solid)", "what_changes": "the surface and its site, and where an atom has unlike bonds the one that breaks", "here": "amorphous Si₂N₂O with 1.7 NH₂, 3.4 OH and 3.4 NH per nm²; site 1; (*NH)₂(*O)Si(OH); bond to *O (a back bond)"}], "method": {"slab": "The slab was cut from a glass that learned NEP potentials quenched from the melt, and that r²SCAN+rVV10 relaxed to zero stress. Its lower part is held, and the cut bonds there are capped with H. The learned PET-MAD-S 1.6 annealed both the glass and the slab's top, and r²SCAN+rVV10 then chose among several forms. For this record DFT relaxed all but the 43 held atoms of the slab's 115 (Si₃₅N₃₈H₂₄O₁₈), in a periodic cell of 10.92 by 10.79 Å at 90° (1.18 nm²) that is 27.5 Å high. The cell's sides and the held atoms' places were set beforehand, with our DFT code, another plane-wave PAW code.", "dft": "Plane-wave PAW DFT in VASP 6.6.1, with a cutoff of 500 eV, the Γ point alone, Gaussian smearing of 0.01 eV and a dipole correction. Each gas is one molecule in a box, at the same cutoff. The PAW datasets are VASP's F_GW_new, H_GW, N_GW_new, O_GW_new and Si, whose projectors are applied in real space on slabs. Structures were converged on r²SCAN+rVV10's own forces, to 0.03 eV/Å unless a doubt says otherwise, by our optimiser, in which a learned potential only chooses the next point. Each energy is then a single point from a fresh start, with its total moment held at a whole number. Where a closed shell on a slab had orbitals that polarise easily, or a narrow gap, a start with opposed moments was tried too, and a triplet if that won, if the gap was narrow or, in r²SCAN+rVV10, if one atom had filled and empty levels close together. A molecule with a small gap was tried at other total moments. Other methods began from r²SCAN+rVV10's moments, and on a slab kept an open shell's total. The lowest state is given, and that search can miss a lower one. The values in HSE06-D3(BJ), rev-vdW-DF2 and RPBE are such single points on r²SCAN+rVV10's structures, and not those methods' own minima or saddles. RPBE has no dispersion term, so can put a state that dispersion binds, as it does a large adsorbed molecule, far too high. Short launches in RPBE start each run, seed its spins, and print the charges of r²SCAN+rVV10's orbitals, which they then hold still. Their energies and forces, of which VASP can warn, aren't used. HSE06's exact exchange is on VASP's coarser grid (PRECFOCK = Fast), which by an estimate puts about 1% of such cases off by 0.02 to 0.05 eV, or over 10% of a small value.", "search": "Paths were searched with the potential PET-MAD (PET-MAD-S 1.6, learned from r²SCAN without spin), with D3(BJ) added. From 1 choice of reacting atoms it relaxed 179 poses with the bonds half made, tried to climb from 26 of them to saddles, and drove the bonds from 16 other starts, and found 13 paths, repeats included. 3 of the lowest paths were then tried in DFT. The record gives one that runs downhill from the gas if there is one, and otherwise the lowest, preferring those without side reactions. Each saddle has a negative curvature in DFT, and was followed down on both sides. A lower path, or another reaction altogether, may exist. Any barrier between the gas and the path's start wasn't searched for in DFT. Beside those counts, a second search from 40 new starts, with another learned potential, offered DFT one further path. The path that is given came from it. The lowest product was also sought by a second search, from new starts. Adsorbed forms were then sought again, by 347 relaxations on PET-MAD, this time also keeping those in which a proton passes to a base. Some began on the nearby NH₂ groups, which was only tried for hydrogen halides. DFT relaxed 1 of the new forms, which gave the adsorbed complex.", "zero_point_terms": "They are harmonic, from the vibrations of 14 atoms at and around the reacting bonds, with all the others held. DFT's are from central differences of 0.03 Å, which soften the turning of an X–H, so that a free H₂'s or HF's reads up to about 200i cm⁻¹. "}, "known_errors": ["Where 17 saddles from the same search were set against experiments, mostly for small molecules on silicon and metals, r²SCAN+rVV10's energy from the gas was off by 0.38 eV on average (70% of their mean size), and too low in 16. Against seven measured activation energies of eliminations from silanes, halodisilanes and germanes in the gas, r²SCAN+rVV10 with zero-point terms was off by 0.18 eV on average (8%), and missed our mark on the changes between like reactions (0.28 eV off, or about 100% of their mean size). On those molecules ωB97M-V (7%) and CCSD(T) (5%) met our marks. The highest step of one atom's removal didn't predict the measured activation energies of eight whole etches of Si and SiO₂, and missed our mark. Three of those, all by halogens or their atoms, had a stage for which no path to a stable product was found, and the other five were off by 0.8 eV on average (about 80%). These checks, and any counts of repeated searches, are from calculations in our DFT code, another code. The quickest 26 of 28 steps that were searched afresh in both codes had the same sort of outcome, though in one a search found only a part of the path. Their r²SCAN+rVV10 barriers and other energies differed by a mean 0.018 eV (under 2%), and by at most 0.05 eV but for two reaction energies (0.13 and 0.28 eV), whose searches probably found different products. The other 2 weren't compared.", "In a random 44 steps with a whole barrier, a harder search from another seed moved that by a mean 0.04 eV (3%), and lowered no highest saddle by over 0.05 eV, but in two it found only a barrier 0.3 or 0.5 eV (5 or 48%) higher. Of eight with a partial or stray path, it lowered one by 1.05 eV (75% of those barriers' mean). Of 11 with no barrier, it gave a saddle in one. ", "Energies are electronic ones, extrapolated to no smearing, with no zero-point, thermal or entropy terms and no spin–orbit coupling. They hold for this slab and coverage, and the slab's size wasn't varied for this case.", "A lower adsorbed form may still lie nearby. "], "doubts": ["This is one patch of 1.2 nm² of one glass, whose sites differ from each other and from other patches'. Its top has tetrahedra that share an edge, which may be unusually reactive.", "Some of these results are doubtful; see the notes after them."], "reacting_bonds": {"mechanism_searched": "The reacting Si atom gains F, and the O atom from which it parts gains H. The proton goes by way of H₂O, which takes it and gives up one of its own.", "site_and_mechanism": "by a relay", "bonds_to_form": ["Si82–F116", "O118–H117", "O69–H119"], "bonds_to_break": ["F116–H117", "O118–H119", "Si82–O69"]}, "outcome": "One saddle was found on the path.", "values": [{"quantity": "barrier"}, {"quantity": "saddle's energy from the gas"}, {"quantity": "reverse barrier"}, {"quantity": "adsorption energy", "definition": "The energy of the adsorbed complex less that of the reactants apart. It's negative where the gas binds, before it reacts. Only places near the reacting sites were searched.", "eV": {"r²SCAN+rVV10": -1.64, "HSE06-D3(BJ)": -1.5, "rev-vdW-DF2": -1.55, "RPBE": -0.82}, "agreement": "The slab's 3 methods with dispersion agree on the sign, and span 0.14 eV, or 9% of r²SCAN+rVV10's value. RPBE, without dispersion, has the same sign as r²SCAN+rVV10.", "zero_point_term_to_add_eV": {"r²SCAN+rVV10": 0.13}}, {"quantity": "reaction energy", "definition": "The energy of the products apart less that of the reactants apart. It's negative where the step releases energy. The surface after was relaxed from this path's end, and may not be in its lowest form.", "eV": {"r²SCAN+rVV10": -0.88, "HSE06-D3(BJ)": -0.73, "rev-vdW-DF2": -0.76, "RPBE": -0.54}, "agreement": "The slab's 3 methods with dispersion agree on the sign, and span 0.15 eV, or 17% of r²SCAN+rVV10's value. RPBE, without dispersion, has the same sign as r²SCAN+rVV10.", "zero_point_term_to_add_eV": {"r²SCAN+rVV10": 0.09}}, {"quantity": "reaction energy before anything leaves", "definition": "The energy of the path's end less that of the reactants apart.", "eV": {"r²SCAN+rVV10": -1.51, "HSE06-D3(BJ)": -1.28, "rev-vdW-DF2": -1.32, "RPBE": -0.64}, "agreement": "The slab's 3 methods with dispersion agree on the sign, and span 0.23 eV, or 15% of r²SCAN+rVV10's value. RPBE, without dispersion, has the same sign as r²SCAN+rVV10.", "zero_point_term_to_add_eV": {"r²SCAN+rVV10": 0.18}}, {"quantity": "desorption energy of what leaves", "definition": "The energy of the products apart less that of the path's end. It includes the surface's relaxation afterwards, and no barrier to it was searched for.", "eV": {"r²SCAN+rVV10": 0.63, "HSE06-D3(BJ)": 0.55, "rev-vdW-DF2": 0.55, "RPBE": 0.1}, "agreement": "The slab's 3 methods with dispersion agree on the sign, and span 0.08 eV, or 13% of r²SCAN+rVV10's value. RPBE, without dispersion, has the same sign as r²SCAN+rVV10.", "zero_point_term_to_add_eV": {"r²SCAN+rVV10": -0.09}}], "notes": ["A separate search over sites and conformers found no product of this equation alone that lies more than 0.05 eV below this path's."], "states": {"about": "All of these are r²SCAN+rVV10's, unless a key names another method. An atom's number is its place in the cell, and a bonded neighbour is any atom within about 1.3 times the sum of the covalent radii, which at a saddle can be a mere contact. Energies count from the surface before the step, with any arriving gas far away. An imaginary wavenumber is from DFT's curvature along a direction that the optimiser's model gave, so its size is roughly a lower limit. Stiff vibrations are the harmonic ones above 1300 cm⁻¹, of the atoms around the reacting bonds alone. A slab's gap and edges are those of the whole thin slab at its k-points, surface states and underside included, so they aren't the material's own. Where a molecule has no bound empty level, its LUMO is a state of its box. The dipole is the whole cell's, and is positive where its positive end is on top. Bader's charges are from VASP's smooth valence density, in basins that critic2 found, and in tests lay up to 0.23 e from those of our DFT code (about 6% of Si's, and 10% of H's). ", "in_order": [{"state": "the surface before the step", "is": "a minimum", "lengths_Å": {"Si82–O69": 1.66}, "stiff_vibrations_per_cm": [3525, 3576, 3582], "bonded_neighbours_Å": {"O69": "Si64 1.61, Si82 1.66", "Si82": "O111 1.62, O69 1.66, N85 1.70, N81 1.73"}, "bader_charges_e": {"O69": -1.64, "Si82": 3.17}, "gap_eV": {"r²SCAN+rVV10": 4.44, "HSE06-D3(BJ)": 5.19}, "band_edges_from_the_vacuum_eV": {"r²SCAN+rVV10": {"highest_filled": -5.58, "lowest_empty": -1.15}, "HSE06-D3(BJ)": {"highest_filled": -6.25, "lowest_empty": -1.06}}, "dipole_e_Å": -0.11, "angles_deg": {"Si82–O69–Si64": 122}}, {"state": "the first arriving gas", "is": "a molecule of HF", "lengths_Å": {"F116–H117": 0.92}, "stiff_vibrations_per_cm": [4055], "bonded_neighbours_Å": {"F116": "H117 0.92", "H117": "F116 0.92"}, "bader_charges_e": {"F116": -0.77, "H117": 0.77}, "homo_lumo_gap_eV": {"r²SCAN+rVV10": 9.72, "HSE06-D3(BJ)": 10.73}}, {"state": "the second arriving gas", "is": "a molecule of H₂O", "lengths_Å": {"O118–H119": 0.96}, "stiff_vibrations_per_cm": [1629, 3778, 3882], "bonded_neighbours_Å": {"O118": "H119 0.96, H120 0.96", "H119": "O118 0.96"}, "bader_charges_e": {"O118": -1.25, "H119": 0.62}, "homo_lumo_gap_eV": {"r²SCAN+rVV10": 7.19, "HSE06-D3(BJ)": 7.95}}, {"state": "the adsorbed complex", "is": "a minimum off the path, the lowest that was found with the gas whole, which may lie at another site", "energy_eV": -1.64, "lengths_Å": {"O118–H117": 3.25, "F116–H117": 1.16, "O118–H119": 0.98, "H117–N113": 1.27, "F116–H110": 1.56}, "stiff_vibrations_per_cm": [1338, 1404, 1601, 3498, 3507, 3585, 3610, 3696], "bonded_neighbours_Å": {"H110": "O109 0.99", "N113": "H115 1.02, H114 1.04, H117 1.27, Si84 1.76", "F116": "H117 1.16", "H117": "F116 1.16, N113 1.27", "O118": "H120 0.97, H119 0.98", "H119": "O118 0.98"}, "bader_charges_e": {"H110": 0.71, "N113": -1.66, "F116": -0.79, "H117": 0.64, "O118": -1.28, "H119": 0.63, "sum over the atoms from the gas": -0.16}, "gap_eV": {"r²SCAN+rVV10": 4.49, "HSE06-D3(BJ)": 5.28}, "dipole_e_Å": -0.49, "other_bonds_since_the_reactants": "N113–H117 formed"}, {"state": "the path's start", "is": "a minimum", "energy_eV": -1.4, "lengths_Å": {"Si82–F116": 3.43, "O118–H117": 1.35, "O69–H119": 5.58, "F116–H117": 1.04, "O118–H119": 0.98, "Si82–O69": 1.66}, "stiff_vibrations_per_cm": [1373, 1692, 2030, 3122, 3520, 3550, 3578, 3641], "bonded_neighbours_Å": {"O69": "Si64 1.61, Si82 1.66", "Si82": "O111 1.61, O69 1.66, N85 1.71, N81 1.72", "F116": "H117 1.04", "H117": "F116 1.04", "O118": "H119 0.98, H120 1.00", "H119": "O118 0.98"}, "bader_charges_e": {"O69": -1.64, "Si82": 3.17, "F116": -0.82, "H117": 0.73, "O118": -1.32, "H119": 0.68, "sum over the atoms from the gas": -0.07}, "gap_eV": {"r²SCAN+rVV10": 4.41, "HSE06-D3(BJ)": 5.21}, "dipole_e_Å": -0.29}, {"state": "the saddle", "is": "a saddle", "energy_eV": 0.67, "lengths_Å": {"Si82–F116": 1.75, "O118–H117": 0.99, "O69–H119": 1.29, "F116–H117": 1.61, "O118–H119": 1.18, "Si82–O69": 1.86}, "angles_deg": {"H117–F116–Si82": 102, "O69–Si82–F116": 108, "F116–H117–O118": 145, "H119–O118–H117": 104, "O118–H119–O69": 161, "Si82–O69–H119": 97}, "imaginary_wavenumber_per_cm": 697, "stiff_vibrations_per_cm": [1674, 1735, 2833, 3318, 3523, 3556, 3838], "bonded_neighbours_Å": {"O69": "Si64 1.66, Si82 1.86", "Si82": "O111 1.69, O69 1.86, F116 1.75, N81 1.76, N85 1.77", "F116": "Si82 1.75", "H117": "O118 0.99", "O118": "H117 0.99, H120 1.01, H119 1.18", "H119": "O118 1.18"}, "bader_charges_e": {"O69": -1.56, "Si82": 3.18, "F116": -0.86, "H117": 0.71, "O118": -1.35, "H119": 0.67}, "gap_eV": {"r²SCAN+rVV10": 4.26, "HSE06-D3(BJ)": 4.98}, "dipole_e_Å": -0.02}, {"state": "the path's end", "is": "a minimum", "energy_eV": -1.51, "lengths_Å": {"Si82–F116": 1.59, "O118–H117": 0.97, "O69–H119": 0.99, "F116–H117": 3.76, "O118–H119": 3.0, "Si82–O69": 3.31}, "stiff_vibrations_per_cm": [1623, 3148, 3458, 3518, 3526, 3585, 3734], "bonded_neighbours_Å": {"O69": "H119 0.99, Si64 1.59", "Si82": "F116 1.59, O111 1.63, N81 1.69, N85 1.72", "F116": "Si82 1.59", "H117": "O118 0.97", "O118": "H117 0.97, H120 0.97", "H119": "O69 0.99"}, "bader_charges_e": {"O69": -1.54, "Si82": 3.18, "F116": -0.85, "H117": 0.65, "O118": -1.33, "H119": 0.69}, "gap_eV": {"r²SCAN+rVV10": 4.4, "HSE06-D3(BJ)": 5.18}, "dipole_e_Å": -0.32}, {"state": "the surface after the step", "is": "a minimum", "lengths_Å": {"Si82–F116": 1.59, "O69–H119": 0.99, "Si82–O69": 3.32}, "stiff_vibrations_per_cm": [3164, 3470, 3521, 3587], "bonded_neighbours_Å": {"O69": "H119 0.99, Si64 1.60", "Si82": "F116 1.59, O111 1.62, N81 1.69, N85 1.74", "F116": "Si82 1.59", "H119": "O69 0.99"}, "bader_charges_e": {"O69": -1.51, "Si82": 3.18, "F116": -0.85, "H119": 0.66}, "gap_eV": {"r²SCAN+rVV10": 4.43, "HSE06-D3(BJ)": 5.23}, "band_edges_from_the_vacuum_eV": {"r²SCAN+rVV10": {"highest_filled": -5.97, "lowest_empty": -1.54}, "HSE06-D3(BJ)": {"highest_filled": -6.65, "lowest_empty": -1.42}}, "dipole_e_Å": -0.35}, {"state": "the leaving gas", "is": "a molecule of H₂O", "lengths_Å": {"O118–H117": 0.96}, "stiff_vibrations_per_cm": [1629, 3780, 3884], "bonded_neighbours_Å": {"H117": "O118 0.96", "O118": "H120 0.96, H117 0.96"}, "bader_charges_e": {"H117": 0.61, "O118": -1.22}, "homo_lumo_gap_eV": {"r²SCAN+rVV10": 7.2, "HSE06-D3(BJ)": 7.96}}]}, "structures": {"about": "Positions in Å of the reacting groups and the atoms that hold them, with the vacuum along +z. The minima and saddles are r²SCAN+rVV10's. The slab is periodic in its plane, so two bonded atoms may be printed a cell apart.", "the path's start": "Si64 3.69 3.36 13.62; O69 3.19 4.80 14.17; N81 0.60 4.57 15.15; Si82 2.23 5.01 15.50; N85 2.35 6.69 15.77; O111 2.64 4.14 16.80; F116 5.16 5.04 17.27; H117 5.75 5.83 17.59; O118 6.74 6.68 17.95; H119 6.78 7.52 17.46; H120 7.48 6.15 17.54", "the saddle": "Si64 3.79 3.32 13.77; O69 3.48 4.71 14.59; N81 0.50 4.61 15.20; Si82 2.12 4.82 15.86; N85 2.25 6.58 15.78; O111 2.08 3.17 16.25; F116 2.87 5.00 17.44; H117 4.39 5.37 17.05; O118 5.02 5.52 16.30; H119 4.43 5.13 15.35; H120 5.99 5.35 16.53", "the path's end": "Si64 3.69 3.45 13.59; O69 3.44 5.02 13.77; N81 0.31 4.51 15.26; Si82 1.43 5.07 16.40; N85 2.23 6.44 15.72; O111 2.53 3.98 16.91; F116 0.70 5.45 17.76; H117 4.40 5.07 17.19; O118 4.89 5.86 16.94; H119 3.09 5.49 14.57; H120 5.83 5.68 17.10"}, "notes_on_the_results": {"doubts": ["Another proposed path, which might be lower, came to nothing in DFT. It reacted in another way first."]}, "run_times": ["search for the lowest product with the learned potential PET-MAD and D3(BJ), 2 runs (117 to 120 atoms): 377 to 593 s each on 16 vCPUs (AMD EPYC).", "search for the step's paths with the learned potential PET-MAD and D3(BJ) (120 atoms): 8,696 s on 16 vCPUs (Intel Xeon).", "starts for a second search with the learned potential PET-MAD and D3(BJ) (120 atoms): 438 s on 8 vCPUs (AMD EPYC).", "searches for saddles and their ends with a learned potential, and not DFT (120 atoms): 116 s on one shared H100.", "single points on a second search's paths with the learned potential PET-MAD and D3(BJ) (120 atoms): 144 s on 4 vCPUs (AMD EPYC).", "r²SCAN+rVV10 relaxation in VASP, with the learned potential PET-MAD choosing the steps, 15 runs (115 to 120 atoms): 247 to 764 s each on 32 vCPUs (AMD EPYC, Intel Xeon).", "r²SCAN+rVV10 single point in VASP, after a rough start in RPBE, 17 runs (115 to 120 atoms): 193 to 314 s each on 32 vCPUs (AMD EPYC, Intel Xeon).", "r²SCAN+rVV10 relaxation of a molecule in VASP, with the learned potential PET-MAD choosing the steps, 3 runs (2 to 3 atoms): 79 to 112 s each on 8 vCPUs (AMD EPYC).", "r²SCAN+rVV10 single point of a molecule in VASP, after a rough start in RPBE, 3 runs (2 to 3 atoms): 88 to 94 s each on 8 vCPUs (AMD EPYC).", "r²SCAN+rVV10 search for saddles and their ends in VASP, with the learned potential PET-MAD choosing the steps (120 atoms): 7,734 s on 32 vCPUs (Intel Xeon).", "first guesses at the step's saddles with the learned potential PET-MAD and D3(BJ) (117 atoms): 489 s on 16 vCPUs (AMD EPYC).", "relaxations with a learned potential, and not DFT (117 atoms): 68 s on one shared H100.", "checks of the proposed structures with the learned potential PET-MAD and D3(BJ) (117 atoms): 30 s on 8 vCPUs (AMD EPYC).", "rev-vdW-DF2 single point of a molecule in VASP, after a rough start in RPBE, 3 runs (2 to 3 atoms): 31 to 38 s each on 8 vCPUs (AMD EPYC, Intel Xeon).", "RPBE single point of a molecule in VASP, after a rough start in RPBE, 3 runs (2 to 3 atoms): 16 to 20 s each on 8 vCPUs (AMD EPYC, Intel Xeon).", "HSE06-D3(BJ) single point of a molecule in VASP, after a rough start in RPBE, 3 runs (2 to 3 atoms): 25 to 33 s each on 8 vCPUs (AMD EPYC, Intel Xeon).", "rev-vdW-DF2 single point in VASP, after a rough start in RPBE, 6 runs (115 to 120 atoms): 130 to 198 s each on 16 vCPUs (AMD EPYC, Intel Xeon).", "RPBE single point in VASP, after a rough start in RPBE, 6 runs (115 to 120 atoms): 114 to 167 s each on 16 vCPUs (AMD EPYC, Intel Xeon).", "HSE06-D3(BJ) single point in VASP, after a rough start in RPBE, 6 runs (115 to 120 atoms): 254 to 436 s each on 32 vCPUs (AMD EPYC, Intel Xeon).", "r²SCAN+rVV10 force constants by finite differences in VASP, 6 runs (115 to 120 atoms): 3,184 to 9,761 s each on 32 vCPUs (AMD EPYC, Intel Xeon).", "r²SCAN+rVV10 force constants by finite differences in VASP, 3 runs (2 to 3 atoms): 263 to 425 s each on 8 vCPUs (AMD EPYC, Intel Xeon).", "search for adsorbed complexes with the learned potential PET-MAD and D3(BJ), 3 runs (120 atoms): 798 to 1,682 s each on 16 vCPUs (AMD EPYC, Intel Xeon)."]}